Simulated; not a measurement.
{"formula": "Ta3TeI7", "space_group": "P6_3mc", "property": "spin–orbit splittings at the band edges", "method": {"name": "r²SCAN with spin–orbit coupling", "program": "dft", "known_error": "In our tests on 11 semiconductors with no atom heavier than tellurium, r²SCAN's split-off energies were typically 5% under the measured ones (in Carrier and Wei, arXiv:cond-mat/0403409), while its gaps are usually too narrow, and its spin splittings have had only one test against measurement (Sakano et al., arXiv:1205.3005)."}, "notes": ["The bands, and so the gap, were made self-consistent with spin–orbit coupling, with no atom moved."], "caution": "Some of these results are doubtful; see the notes after them.", "structure": {"cell": {"a": 7.62, "c": 14.027}, "sites": [["Ta", "6c", 0.1303, 0.8697, 0], ["Te", "2a", 0, 0, 0.1492], ["I", "2b", "1/3", "2/3", 0.8954], ["I", "6c", 0.1692, 0.8308, 0.3686], ["I", "6c", 0.4984, 0.5016, 0.6092]], "relaxed_in": "r²SCAN+rVV10", "starting_structure": "a calculated one from the Materials Project"}, "values": {"r²SCAN_gap_without_the_coupling_eV": 0.72, "r²SCAN_gap_with_the_coupling_eV": 0.66, "valence_top_at": "Γ", "conduction_bottom_at": "Γ", "valence_spin_splitting_meV": 0, "valence_spin_splitting_coefficient_α_eV_Å": "under 0.05", "conduction_spin_splitting_meV": 0, "conduction_spin_splitting_coefficient_α_eV_Å": 0.08}, "ground_state": {"method": "r²SCAN+rVV10", "program": "dft", "energy_above_hull_meV_per_atom": 0, "magnetic_order": "none"}, "notes_on_the_results": {"notes": ["r²SCAN's gap with the coupling, 0.66 eV, is well under HSE06's with spin–orbit coupling, 1.12, which can make the spin splittings many times too large.", "Without the coupling, neither edge is a threefold level that lies clear of the other bands, so no split-off energy is given.", "Spins at the valence edge: the band's two branches lie within 1 meV of each other. Near Γ they have no splitting that is linear in k, or one with a coefficient under 0.05 eV Å.", "Spins at the conduction edge: the band's two branches lie within 1 meV of each other. Near Γ they part by 2αk, with a linear coefficient α of 0.08 eV Å across [0 0 1] and next to nothing along it. The spins circle round the point at right angles to k, in Rashba's pattern. Their component along any one axis makes up at most 50% of their squared length, with each direction of k weighted by its splitting squared. Rashba's pattern makes up 100% of the spins' squared length, with the same weights.", "The remaining notes are on the crystal's structure and ground state.", "At its size, the gap in r²SCAN+rVV10 is typically 20 to 40% too narrow, by our tests, and can be under half the real one."]}, "run_times": {"this_property": ["r²SCAN single point, 2 runs (22 atoms): 19 s (18 k-points) and 34 s (75 k-points) on 4 vCPUs (AMD EPYC).", "r²SCAN single point with band energies, 2 runs (22 atoms, 48 k-points): 17 s (bands at 13 k-points) and 29 s (bands at 39 k-points) on 16 vCPUs (AMD EPYC).", "r²SCAN+SOC single point with band energies (22 atoms, 32 k-points, with a search for the band edges over many further k-points): 3.0 min on 16 vCPUs (AMD EPYC).", "Together these used 64 vCPU-minutes."]}}